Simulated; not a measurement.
{"formula": "IrInGa", "space_group": "Pnma", "property": "Bader charges", "method": {"name": "r²SCAN, with Bader's analysis of the density", "program": "our DFT code", "known_error": "In our tests on over 100 crystals, our DFT code's and VASP's mean charges of an element differed by 0.01 e in the median, and by about 0.3 e at most, in perchlorates, where our DFT code's match a calculation with all the electrons."}, "notes": ["A Bader charge is not an oxidation state: in a salt it's usually smaller, and in an alloy it also counts how the atoms share the space.", "Our own script averages the atoms' charges, and gives any maximum of the density on a bond between two like atoms of a non-metal or metalloid to those atoms.", "Electrons between the atoms, as in an electride, count as an atom's unless the density has a maximum there.", "The values leave out spin–orbit coupling."], "values": {"mean_charges_e": {"Ir": -1.29, "In": 0.73, "Ga": 0.56}, "mean_basin_volumes_Å3": {"Ir": 22.0, "In": 16.4, "Ga": 13.0}}, "structure": {"cell": {"a": 6.352, "b": 3.9, "c": 8.29}, "sites": [["Ir", "4c", 0.2349, 0.25, 0.1502], ["In", "4c", 0.45, 0.25, 0.846], ["Ga", "4c", 0.3619, 0.25, 0.4541]], "relaxed_in": "r²SCAN", "starting_structure": "a calculated one from the Alexandria database"}, "ground_state": {"method": "r²SCAN", "program": "our DFT code", "energy_above_hull_meV_per_atom": 3, "magnetic_order": "none"}, "run_times": {"this_property": ["Our DFT code, r²SCAN single point with Bader charges (12 atoms, 432 k-points): 52 s on 4 vCPUs (AMD EPYC)."]}}